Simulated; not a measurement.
{"material": "amorphous SiO₂/largely crystalline HfO₂ with an oxide layer of Cs", "family": "dipole layers between amorphous silica and largely crystalline hafnia", "design": {"dopant": "Cs", "codopant": null, "share": 50}, "added_cations_1e14_per_cm2": {"Cs": 7.26}, "method": "Learned potentials made this structure. NEP89 quenched the two films, and PET-MAD relaxed them, and then, with every mass set to 25 u, melted the middle of the stack at 5000 K, held it at 3200 K for 4.5 ps, cooled it to 1400 K in 9 ps and then to 100 K, and relaxed it. r²SCAN at 500 eV (PAW, Γ point, dipole correction) then relaxed it for up to 12 steps, towards 0.12 eV/Å. Atoms tagged 0 stayed where the potentials put them, and those tagged 2 moved as one body. The undoped stacks' and crystalline oxides' values were calculated beforehand in the DFT code, with the same PAW files. A threshold shift is the vacuum step of a blank, which is the same stack with a layer of HfO₂, less this stack's.", "check_against_measurements": "This method missed its check: for six elements, differences between mean shifts were 0.32 V off, where 0.25 was allowed and predicting no change gives 0.44. That supports a large change's direction, and not its size. The other quantities are unchecked. No measured shift was compared for Cs.", "limits": "There is no silicon channel, gate metal or fixed charge, and the layer was put at the interface by hand. The potentials have no explicit long-range electrostatics. PET-MAD's energies favour large dipoles more than r²SCAN's do, so it probably exaggerates differences between layers. The slab's free faces can set its gap. The melt's height is fixed by an assumed volume for each oxide, which the added thickness mostly repeats.", "note": "This is one small glass. Its step scatters from glass to glass by 0.6 to 1.2 V, depending on the layer, so only the mean of many is a prediction. A state's shares are as the DFT code divides it among the atoms, and another division would give other shares.", "zero_of_the_shifts": "The blank only adds HfO₂ to HfO₂, which should shift nothing, yet its vacuum step lies 0.26 ± 0.05 V from that of the stack with no layer, for an unknown cause. So the zero of these shifts is unsure by about that much, and those from the blank were mostly more negative than the measured ones.", "threshold_shift_of_all_cells_V": {"mean": -2.41, "standard_error": 0.131, "cells": 118, "mean_from_the_stack_with_no_layer": -2.133}, "r2SCAN": {"vacuum_step_hafnia_less_silica_eV": 0.198, "slab_gap_eV": 3.555, "highest_filled_state_shares": {"O": 0.95, "Si": 0.0, "Hf": 0.05, "Cs": 0.0}, "lowest_empty_state_shares": {"O": 0.52, "Si": 0.09, "Hf": 0.02, "Cs": 0.37}, "threshold_shift_V": -1.888, "largest_force_left_eV_per_angstrom": 0.096, "dopants": {"Cs": {"effective_coordination_number": 4.74, "oxygen_bond_angstrom": 3.034, "share_of_its_oxygens_on_Si": 0.43, "share_of_its_oxygens_on_Hf": 0.57}}, "Si_O_Si_bridges": 46, "oxygens_on_one_Si": 4, "O_O_bonds": 0}, "structure_from_the_learned_potentials": {"cell_angstrom": [10.5, 10.5, 30.0], "elements": "O O O O O O O O O Si O O Si Si O Si Si Si O O O O O O O Si O O O O O Si O O O O O O O O O O Si Si Si O Si O O O Si O O O Si Si O O Si Si Si O Si O Si Si O O Si O Si Si O Hf O O O O O O O Hf Hf O O O Hf Hf O Hf O O O Hf Hf O Hf O O O Hf O O O O O O Hf O O O O Hf O O Hf O Hf Hf O O O O Hf O Hf O O O O O Hf O Hf Hf O Hf Hf O Hf O Hf O O Cs Cs O Cs Cs O O Cs Cs Cs O Cs", "tags": "100100010010101110101101110110001101111000110010000000101110111110110000222121121221112121122211111112121211212221111122122112111222221221222122111111111111", "positions_angstrom": [[2.582, 2.597, 10.03], [7.977, 2.748, 6.647], [0.426, 9.484, 7.229], [3.337, 7.455, 14.657], [2.584, 2.646, 5.519], [4.185, 0.449, 5.981], [9.515, 9.741, 5.043], [1.792, 5.686, 9.774], [2.039, 4.202, 7.546], [7.746, 1.691, 7.842], [1.824, 1.527, 12.416], [6.371, 1.012, 7.386], [2.419, 1.196, 9.246], [0.568, 9.525, 5.603], [5.582, 4.076, 13.491], [5.351, 5.192, 9.469], [1.608, 5.602, 11.38], [9.56, 9.828, 8.017], [5.778, 9.243, 10.467], [1.297, 8.131, 5.106], [8.561, 6.087, 9.948], [3.774, 0.378, 9.578], [8.597, 4.931, 5.406], [9.614, 9.517, 9.637], [7.496, 2.22, 9.326], [2.701, 2.673, 11.65], [0.085, 3.268, 6.018], [8.115, 5.756, 12.62], [5.764, 6.573, 10.254], [8.351, 9.051, 7.262], [9.152, 0.88, 7.847], [5.559, 10.349, 6.639], [8.945, 3.735, 10.996], [0.039, 5.665, 11.701], [2.138, 6.81, 7.281], [0.246, 10.002, 12.122], [1.061, 0.588, 9.86], [6.836, 2.389, 11.833], [2.177, 4.176, 12.018], [9.245, 4.48, 7.989], [2.243, 1.184, 7.672], [7.773, 6.522, 7.357], [8.965, 5.347, 11.375], [3.182, 7.846, 13.152], [9.147, 3.828, 6.481], [1.614, 5.299, 5.223], [5.501, 3.373, 12.1], [8.038, 7.598, 5.02], [1.598, 0.23, 5.27], [6.657, 4.666, 8.616], [1.607, 3.85, 6.027], [4.051, 5.562, 8.539], [10.165, 6.702, 6.386], [6.602, 9.758, 5.499], [8.081, 2.396, 10.795], [1.216, 6.734, 5.946], [2.674, 9.418, 12.891], [4.7, 7.793, 12.429], [4.587, 9.527, 9.337], [2.69, 1.112, 6.102], [4.974, 7.828, 10.847], [2.317, 6.807, 12.197], [10.283, 0.102, 10.678], [3.709, 8.23, 9.867], [1.501, 0.04, 13.092], [8.066, 5.465, 8.537], [5.137, 4.15, 10.686], [9.126, 1.17, 11.102], [8.619, 6.443, 5.984], [5.19, 9.317, 7.87], [2.451, 5.576, 8.294], [8.099, 9.102, 5.65], [5.528, 3.958, 23.163], [4.059, 7.458, 24.55], [2.763, 2.211, 24.925], [6.881, 5.767, 21.346], [5.205, 9.208, 24.976], [7.558, 4.484, 19.221], [10.117, 10.465, 17.13], [8.058, 3.959, 22.973], [6.448, 9.137, 21.307], [6.645, 5.708, 23.454], [1.394, 2.211, 23.45], [1.568, 2.242, 21.384], [3.148, 1.886, 16.353], [4.982, 4.036, 17.973], [1.396, 9.21, 23.448], [7.758, 7.668, 20.569], [10.456, 2.208, 24.977], [5.686, 0.58, 20.275], [2.376, 3.685, 18.881], [2.764, 9.213, 24.923], [2.762, 5.714, 24.924], [4.059, 0.458, 24.553], [2.568, 3.974, 20.801], [3.946, 1.885, 20.336], [3.808, 2.327, 18.214], [2.229, 0.79, 18.484], [5.399, 0.999, 18.367], [5.499, 7.167, 19.545], [9.549, 9.476, 18.752], [2.809, 7.46, 22.966], [9.441, 6.21, 20.611], [5.203, 5.707, 24.976], [4.013, 9.753, 20.465], [8.013, 5.711, 24.929], [6.804, 1.935, 21.322], [8.522, 4.478, 20.934], [0.278, 3.96, 23.164], [1.532, 9.216, 21.398], [0.28, 7.46, 23.163], [10.457, 9.21, 24.976], [9.309, 7.459, 24.556], [1.162, 0.294, 14.622], [9.412, 2.758, 20.685], [5.665, 5.159, 19.472], [1.384, 5.557, 21.332], [1.181, 1.139, 16.583], [4.057, 3.957, 24.554], [8.059, 0.46, 22.971], [8.082, 8.059, 18.674], [8.015, 2.211, 24.93], [8.06, 7.458, 22.971], [2.157, 0.52, 20.495], [2.689, 7.294, 19.972], [6.646, 2.21, 23.456], [0.077, 0.39, 19.976], [9.366, 8.84, 20.894], [4.294, 4.962, 20.826], [2.808, 0.46, 22.967], [5.53, 0.46, 23.163], [9.311, 0.458, 24.554], [0.28, 0.46, 23.159], [1.394, 5.711, 23.45], [4.197, 7.831, 20.961], [5.205, 2.208, 24.98], [6.646, 9.209, 23.453], [8.931, 0.9, 21.038], [5.532, 7.458, 23.162], [9.308, 3.959, 24.557], [8.014, 9.212, 24.928], [0.708, 7.494, 20.654], [2.806, 3.96, 22.969], [10.456, 5.71, 24.978], [7.895, 2.254, 17.463], [8.109, 8.56, 12.257], [7.872, 0.276, 19.522], [0.061, 5.197, 17.87], [4.906, 0.703, 14.551], [4.196, 2.342, 12.156], [0.288, 2.761, 16.312], [6.372, 6.241, 14.982], [9.445, 2.919, 13.898], [2.929, 4.504, 15.118], [0.449, 8.041, 18.783], [3.211, 8.59, 17.445]]}, "structure_after_r2SCAN": {"cell_angstrom": [10.5, 10.5, 30.0], "elements": "O O O O O O O O O Si O O Si Si O Si Si Si O O O O O O O Si O O O O O Si O O O O O O O O O O Si Si Si O Si O O O Si O O O Si Si O O Si Si Si O Si O Si Si O O Si O Si Si O Hf O O O O O O O Hf Hf O O O Hf Hf O Hf O O O Hf Hf O Hf O O O Hf O O O O O O Hf O O O O Hf O O Hf O Hf Hf O O O O Hf O Hf O O O O O Hf O Hf Hf O Hf Hf O Hf O Hf O O Cs Cs O Cs Cs O O Cs Cs Cs O Cs", "tags": "100100010010101110101101110110001101111000110010000000101110111110110000222121121221112121122211111112121211212221111122122112111222221221222122111111111111", "positions_angstrom": [[2.518, 2.468, 10.072], [7.977, 2.748, 6.647], [0.426, 9.484, 7.229], [3.198, 7.337, 14.588], [2.584, 2.646, 5.519], [4.185, 0.449, 5.981], [9.515, 9.741, 5.043], [1.751, 5.616, 9.749], [2.039, 4.202, 7.546], [7.746, 1.691, 7.842], [1.726, 1.364, 12.426], [6.371, 1.012, 7.386], [2.364, 1.095, 9.254], [0.568, 9.525, 5.603], [5.628, 4.084, 13.346], [5.33, 5.12, 9.476], [1.537, 5.483, 11.349], [9.56, 9.828, 8.017], [5.778, 9.16, 10.474], [1.297, 8.131, 5.106], [8.558, 6.139, 9.906], [3.699, 0.246, 9.59], [8.597, 4.931, 5.406], [9.485, 9.489, 9.606], [7.497, 2.24, 9.312], [2.591, 2.542, 11.695], [0.085, 3.268, 6.018], [8.107, 6.078, 12.59], [5.739, 6.435, 10.355], [8.351, 9.051, 7.262], [9.152, 0.88, 7.847], [5.559, 10.349, 6.639], [8.644, 3.836, 11.102], [-0.025, 5.557, 11.657], [2.138, 6.81, 7.281], [0.124, 9.838, 11.99], [0.976, 0.484, 9.782], [6.717, 2.213, 11.784], [2.071, 4.057, 12.001], [9.245, 4.48, 7.989], [2.243, 1.184, 7.672], [7.773, 6.522, 7.357], [8.873, 5.47, 11.371], [3.08, 7.744, 13.083], [9.147, 3.828, 6.481], [1.614, 5.299, 5.223], [5.414, 3.251, 12.041], [8.038, 7.598, 5.02], [1.598, 0.23, 5.27], [6.657, 4.666, 8.616], [1.607, 3.85, 6.027], [4.051, 5.562, 8.539], [10.165, 6.702, 6.386], [6.602, 9.758, 5.499], [8.008, 2.394, 10.815], [1.216, 6.734, 5.946], [2.543, 9.293, 12.822], [4.622, 7.744, 12.428], [4.581, 9.437, 9.348], [2.69, 1.112, 6.102], [4.989, 7.744, 10.866], [2.262, 6.688, 12.135], [10.178, 0.061, 10.622], [3.743, 8.108, 9.837], [1.318, -0.138, 13.006], [8.066, 5.465, 8.537], [5.068, 3.973, 10.588], [9.139, 1.236, 11.073], [8.619, 6.443, 5.984], [5.19, 9.317, 7.87], [2.451, 5.576, 8.294], [8.099, 9.102, 5.65], [4.644, 3.66, 22.77], [3.174, 7.161, 24.157], [1.878, 1.914, 24.532], [6.011, 5.458, 20.952], [4.32, 8.91, 24.583], [6.723, 4.212, 18.846], [9.334, 10.113, 16.684], [7.173, 3.662, 22.58], [5.606, 8.847, 20.912], [5.76, 5.41, 23.061], [0.509, 1.914, 23.057], [0.698, 1.958, 20.989], [2.394, 1.688, 16.058], [4.178, 3.752, 17.657], [0.511, 8.912, 23.055], [6.902, 7.376, 20.164], [9.572, 1.91, 24.584], [4.837, 0.248, 19.931], [1.563, 3.428, 18.526], [1.879, 8.915, 24.53], [1.877, 5.417, 24.531], [3.174, 0.161, 24.16], [1.717, 3.706, 20.451], [3.119, 1.581, 20.019], [3.009, 2.052, 17.928], [1.426, 0.525, 18.159], [4.564, 0.679, 18.009], [4.644, 6.878, 19.167], [8.714, 9.187, 18.342], [1.924, 7.162, 22.573], [8.559, 5.925, 20.236], [4.318, 5.41, 24.583], [3.149, 9.428, 20.116], [7.128, 5.414, 24.536], [5.947, 1.632, 20.926], [7.675, 4.174, 20.567], [-0.606, 3.663, 22.771], [0.651, 8.914, 21.013], [-0.605, 7.163, 22.77], [9.572, 8.912, 24.583], [8.424, 7.162, 24.163], [0.781, -0.078, 14.486], [8.536, 2.456, 20.256], [4.823, 4.889, 19.174], [0.485, 5.242, 20.93], [0.434, 0.864, 16.321], [3.172, 3.66, 24.161], [7.174, 0.162, 22.578], [7.225, 7.782, 18.256], [7.13, 1.914, 24.538], [7.175, 7.161, 22.578], [1.312, 0.216, 20.174], [1.805, 6.99, 19.599], [5.761, 1.913, 23.063], [-0.769, 0.09, 19.57], [8.502, 8.545, 20.485], [3.397, 4.798, 20.499], [1.923, 0.163, 22.574], [4.646, 0.163, 22.77], [8.426, 0.161, 24.161], [-0.605, 0.162, 22.766], [0.509, 5.414, 23.057], [3.301, 7.486, 20.607], [4.32, 1.911, 24.587], [5.762, 8.912, 23.06], [8.091, 0.589, 20.657], [4.648, 7.161, 22.769], [8.424, 3.662, 24.164], [7.129, 8.915, 24.535], [-0.183, 7.198, 20.28], [1.921, 3.663, 22.576], [9.571, 5.413, 24.585], [7.087, 1.992, 17.191], [8.023, 8.86, 13.019], [7.045, -0.034, 19.136], [-0.766, 4.854, 17.597], [4.452, 0.357, 14.796], [4.091, 2.276, 12.232], [-0.497, 2.462, 16.051], [5.862, 6.235, 15.182], [8.447, 3.553, 14.094], [2.336, 4.382, 15.13], [-0.424, 7.725, 18.396], [2.288, 8.321, 17.155]]}, "run_times": ["melt and quench of 2 cells with the learned potential PET-MAD, 64 runs (156 atoms): 2,062 to 5,764 s each on 4 vCPUs (AMD EPYC, Intel Xeon).", "r²SCAN relaxation, 125 runs (156 atoms): 145 to 1,074 s each on 16 vCPUs (AMD EPYC, Intel Xeon).", "HSE06 single point, 4 runs (156 atoms): 440 to 993 s each on 16 vCPUs (AMD EPYC, Intel Xeon)."]}